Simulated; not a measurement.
{"formula": "Pd2CuGe", "space_group": "Cmcm", "property": "plasma frequency and Fermi velocity", "method": {"name": "r²SCAN", "program": "The DFT code and BoltzTraP2 26.3.1", "known_error": "In our tests on 28 metals, its plasma frequencies missed the measured ones by 13% in the median and were mostly too high, most of all in the magnets Fe and FeSn, at 1.7 and 2.6 times the measured."}, "notes": ["BoltzTraP2 interpolated the bands from 2041 irreducible k-points. The sums over the Fermi surface are at 300 K, without spin–orbit coupling. The plasma frequency is Drude's, unscreened. All electrons are taken to have one mean free path λ, which isn't calculated. Correlations that make electrons heavier are left out."], "values": {"plasma_frequency_eV": 5.47, "rms_fermi_velocity_1e5_m_per_s": 5.61, "resistivity_times_mean_free_path_1e-16_ohm_m2": 10.6, "lowest_plasma_frequency_eV": 5.3, "highest_plasma_frequency_eV": 5.73, "resistivity_times_mean_free_path_along_best_axis_1e-16_ohm_m2": 9.53, "resistivity_times_mean_free_path_along_worst_axis_1e-16_ohm_m2": 12.1}, "structure": {"cell": {"a": 7.085, "b": 8.04, "c": 3.952}, "sites": [["Pd", "8g", 0.2119, 0.1225, 0.25], ["Cu", "4c", 0, 0.4043, 0.25], ["Ge", "4c", 0, 0.8111, 0.25]], "relaxed_in": "r²SCAN", "starting_structure": "a calculated one from the Alexandria database"}, "ground_state": {"method": "r²SCAN", "program": "dft", "energy_above_hull_meV_per_atom": 75, "magnetic_order": "none"}, "notes_on_the_results": {"notes": ["The plasma frequency is 5.73 eV along c, 5.37 along b and 5.30 along a, with a root mean square of 5.47. On their own k-mesh, these sums have 0.51 states per eV and atom at the Fermi level.", "The resistivity times λ is 9.53 × 10⁻¹⁶ Ω m² along c, 10.4 along b and 12.1 along a, with a harmonic mean of 10.6."]}, "run_times": {"this_property": ["r²SCAN single point with band energies (8 atoms, 384 k-points, bands at 128 k-points): 21 s on 4 vCPUs (AMD EPYC).", "r²SCAN single point with band energies, 7 runs (8 atoms, 384 k-points): from 12 s (bands at 301 k-points) to 18 s (bands at 1,020 k-points) on 16 vCPUs (AMD EPYC), summing to 1.7 min.", "BoltzTraP2, band interpolation and Boltzmann transport, 4 runs (8 atoms, 5 bands): from 8 s (128 irreducible k-points) to 22 s (2,041 irreducible k-points) on 4 vCPUs (Intel Xeon), summing to 47 s.", "Together these used 32 vCPU-minutes."]}}